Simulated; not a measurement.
{"formula": "Ti2NbCu2Zn5", "space_group": "P4/mbm", "property": "plasma frequency and Fermi velocity", "method": {"name": "r²SCAN", "program": "The DFT code and BoltzTraP2 26.3.1", "known_error": "In our tests on 28 metals, its plasma frequencies missed the measured ones by 13% in the median and were mostly too high, most of all in the magnets Fe and FeSn, at 1.7 and 2.6 times the measured."}, "notes": ["BoltzTraP2 interpolated the bands from 195 irreducible k-points. The sums over the Fermi surface are at 300 K, without spin–orbit coupling. The plasma frequency is Drude's, unscreened. All electrons are taken to have one mean free path λ, which isn't calculated. Correlations that make electrons heavier are left out."], "structure": {"cell": {"a": 8.435, "c": 4.045}, "sites": [["Ti", "4g", 0.1797, 0.6797, 0], ["Nb", "2a", 0, 0, 0], ["Cu", "4g", 0.3836, 0.8836, 0], ["Zn", "2c", 0, 0.5, 0.5], ["Zn", "8j", 0.062, 0.2097, 0.5]], "relaxed_in": "r²SCAN", "starting_structure": "a calculated one from the Alexandria database"}, "values": {"plasma_frequency_eV": 2.16, "rms_fermi_velocity_1e5_m_per_s": 2.39, "resistivity_times_mean_free_path_1e-16_ohm_m2": 26.6, "lowest_plasma_frequency_eV": 2.05, "highest_plasma_frequency_eV": 2.21, "resistivity_times_mean_free_path_along_best_axis_1e-16_ohm_m2": 26.0, "resistivity_times_mean_free_path_along_worst_axis_1e-16_ohm_m2": 28.0}, "ground_state": {"method": "r²SCAN", "program": "dft", "energy_above_hull_meV_per_atom": 86, "magnetic_order": "none"}, "notes_on_the_results": {"notes": ["The plasma frequency is 2.21 eV in the ab plane and 2.05 along c, with a root mean square of 2.16. On their own k-mesh, these sums have 0.45 states per eV and atom at the Fermi level.", "The resistivity times λ is 26.0 × 10⁻¹⁶ Ω m² in the ab plane and 28.0 along c, with a harmonic mean of 26.6."]}, "run_times": {"this_property": ["r²SCAN single point with band energies, 5 runs (20 atoms, 160 k-points): from 9 s (bands at 90 k-points) to 94 s (bands at 320 k-points) on 16 vCPUs, summing to 3.5 min.", "BoltzTraP2, band interpolation and Boltzmann transport, 3 runs (20 atoms): from 3 s (9 bands, 40 irreducible k-points) to 3 s (9 bands, 195 irreducible k-points) on 4 vCPUs (AMD EPYC), summing to 9 s.", "Together these used 56 vCPU-minutes."]}}